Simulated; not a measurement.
{"formula": "Zr4Pd2In5", "space_group": "P2/m", "property": "magnetic ground state among collinear orders", "method": {"name": "r²SCAN", "program": "dft", "known_error": "On metals with no moment on V to Ni or in an f shell in our tests, it told rightly whether a magnet has a net moment or is an antiferromagnet in 4 of 7, gave moments to 7 of 18 that have no magnetic order, and made weak magnets' moments several times too large. Its competing phases and elements may have used any of our builds. Put on one zero, their energies agreed within 0.13 meV per atom in nine of ten, but about one magnetic run in fifty ended in another state."}, "notes": ["The moments are spins alone, and a site's is that within a sphere whose radius is about 0.4 of its atom's shortest bond.", "A label such as Zr1 counts that element's sites, in the structure's order."], "caution": "Some of these results are doubtful; see the notes after them.", "structure": {"cell": {"a": 7.547, "b": 3.223, "c": 9.572, "beta": 94.53}, "sites": [["Zr", "2m", 0.2618, 0, 0.5583], ["Zr", "2m", 0.3253, 0, 0.1305], ["Pd", "2n", 0.4305, 0.5, 0.3627], ["In", "1b", 0, 0.5, 0], ["In", "2n", 0.0489, 0.5, 0.3171], ["In", "2n", 0.3248, 0.5, 0.847]], "relaxed_in": "r²SCAN", "starting_structure": "a calculated one from the Alexandria database"}, "values": {"magnetic_order": "antiferromagnetic", "kind_of_order_is_decided_in_this_method": true, "net_moment_μB_per_formula_unit": 0.0, "site_moments_μB": {"Zr1": [0.27, -0.27], "Zr2": [0.17, -0.17], "Pd": [0.09, -0.09]}, "list_of_orders": [{"order": "the ground state's order (spins opposed in all of the Zr2–Zr2 pairs at 3.76 Å, none of the Zr1–Zr1 pairs at 3.85 Å, all at 4.03 Å and none of the Zr1–Zr2 pairs at 4.14 Å)", "energy_meV_per_magnetic_atom": -5.8}, {"order": "spins opposed in all of the Zr1–Zr1 pairs at 3.85 Å and all at 4.03 Å (0.3 μB on only half of the Zr)", "energy_meV_per_magnetic_atom": -5.5}, {"order": "spins opposed in all of the Zr2–Zr2 pairs at 3.76 Å, all of the Zr1–Zr1 pairs at 3.85 Å, all at 4.03 Å and all of the Zr1–Zr2 pairs at 4.14 Å", "energy_meV_per_magnetic_atom": -5.1}, {"order": "parallel spins on Zr1 with Zr2 opposed (0.2 μB on only half of the Zr)", "energy_meV_per_magnetic_atom": 0}]}, "ground_state": {"method": "r²SCAN", "program": "dft", "energy_above_hull_meV_per_atom": 52}, "notes_on_the_results": {"notes": ["By their coarse meshes of k-points, the list's energies can be several meV off.", "Spins are parallel out to 3.22 Å, and opposed in all of the Zr2–Zr2 pairs at 3.77 Å and in none of the Zr1–Zr1 pairs at 3.85 Å. DFT often gives a metal weak moments that the real one lacks, so this one's may not be real.", "This is the lowest state found from 19 collinear starts. The list's distances and energies, per Zr, are from rougher runs with fewer k-points, on the structure relaxed from parallel spins. With the two compared states relaxed and with the full k-points, this state lies 6.2 meV per Zr below the state whose large Zr spins are parallel. The list leaves out further states, from −4.1 up."]}}